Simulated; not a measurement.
{"series": "Capture at the (-2/-3) level of B_Al in wurtzite AlN, alone and with a neighbouring defect", "what_changes": "the neighbour", "about": "These values are gathered from the members' own records, and the series may have further members that aren't given here. A pair of members is compared in the methods that have both. The methods disagree on it if two put it in opposite orders, each by more than any stated margin, and it's otherwise too close to tell if one is within that margin. Signs are counted likewise. A percentage is null where the mean size is within the margin. Agreement between methods doesn't show that they're right.", "quantities": [{"quantity": "the level above the valence band, in eV", "methods_and_checks": ["DFT, in supercells of 120 to 224 sites, with the screened hybrid HSE06, r²SCAN with 1/ε∞ of exact exchange (DD-r²SCAN), the middle-range hybrid HISS and plain r²SCAN. Each has its own band edges and its own curves, along the line between the two charges' minima. A small v is a vacancy. HSE06's levels passed their lab check, missing 55 measured ones, mostly in Si, Ge and GaN, by 0.13 eV on average (10% of the gap), while HISS's and r²SCAN's failed it. HSE06's differences within a host missed by 0.14 eV, nearly their own mean size, its only three in oxides were about 0.4 eV too shallow, and no gate oxide or silicon nitride was checked."], "members": [{"member": "B_Al–v_Al", "HSE06": 3.04, "DD-r²SCAN": 3.59, "HISS": 3.58, "r²SCAN": 2.53}, {"member": "B_Al–N_i", "note": "-2 is never the stable charge. Its own record has further notes.", "HSE06": 4.19, "DD-r²SCAN": 4.8, "HISS": 4.72, "r²SCAN": 3.75}], "agreement": {"margin": 0.03, "all methods": {"on_each_member's_sign": {"agree": 2, "disagree": 0}, "on_each_pair's_order": {"agree": 1, "disagree": 0}}, "DD-r²SCAN against HSE06": {"on_each_member's_sign": {"agree": 2, "disagree": 0}, "on_each_pair's_order": {"agree": 1, "disagree": 0}, "mean_difference": 0.58, "mean_absolute_difference_as_percent_of_the_mean_size": 16.0, "mean_absolute_difference_in_changes_between_members_as_percent_of_their_mean_size": 5.2}, "HISS against HSE06": {"on_each_member's_sign": {"agree": 2, "disagree": 0}, "on_each_pair's_order": {"agree": 1, "disagree": 0}, "mean_difference": 0.535, "mean_absolute_difference_as_percent_of_the_mean_size": 14.8, "mean_absolute_difference_in_changes_between_members_as_percent_of_their_mean_size": 0.9}, "r²SCAN against HSE06": {"on_each_member's_sign": {"agree": 2, "disagree": 0}, "on_each_pair's_order": {"agree": 1, "disagree": 0}, "mean_difference": -0.475, "mean_absolute_difference_as_percent_of_the_mean_size": 13.1, "mean_absolute_difference_in_changes_between_members_as_percent_of_their_mean_size": 6.1}}}, {"quantity": "the mean of the two charges' relaxation energies, in eV", "methods_and_checks": ["DFT, in supercells of 120 to 224 sites, with the screened hybrid HSE06, r²SCAN with 1/ε∞ of exact exchange (DD-r²SCAN), the middle-range hybrid HISS and plain r²SCAN. Each has its own band edges and its own curves, along the line between the two charges' minima. A small v is a vacancy. These missed their lab check: 20 in HSE06, mostly in GaN, were too large by 0.17 eV on average (53% of their mean), as an offset and not a factor, though changes within a host were good to 28%."], "members": [{"member": "B_Al–v_Al", "HSE06": 0.84, "DD-r²SCAN": 0.93, "HISS": 0.97, "r²SCAN": 0.69}, {"member": "B_Al–N_i", "note": "-2 is never the stable charge. Its own record has further notes.", "HSE06": 1.56, "DD-r²SCAN": 1.65, "HISS": 1.71, "r²SCAN": 1.46}], "agreement": {"margin": 0.03, "all methods": {"on_each_member's_sign": {"agree": 2, "disagree": 0}, "on_each_pair's_order": {"agree": 1, "disagree": 0}}, "DD-r²SCAN against HSE06": {"on_each_member's_sign": {"agree": 2, "disagree": 0}, "on_each_pair's_order": {"agree": 1, "disagree": 0}, "mean_difference": 0.09, "mean_absolute_difference_as_percent_of_the_mean_size": 7.5, "mean_absolute_difference_in_changes_between_members_as_percent_of_their_mean_size": 0.0}, "HISS against HSE06": {"on_each_member's_sign": {"agree": 2, "disagree": 0}, "on_each_pair's_order": {"agree": 1, "disagree": 0}, "mean_difference": 0.14, "mean_absolute_difference_as_percent_of_the_mean_size": 11.7, "mean_absolute_difference_in_changes_between_members_as_percent_of_their_mean_size": 2.8}, "r²SCAN against HSE06": {"on_each_member's_sign": {"agree": 2, "disagree": 0}, "on_each_pair's_order": {"agree": 1, "disagree": 0}, "mean_difference": -0.125, "mean_absolute_difference_as_percent_of_the_mean_size": 10.4, "mean_absolute_difference_in_changes_between_members_as_percent_of_their_mean_size": 6.9}}}, {"quantity": "the classical barrier to capturing an electron, in eV, where the level is in the gap and the curves give one under 2.5", "methods_and_checks": ["DFT, in supercells of 120 to 224 sites, with the screened hybrid HSE06, r²SCAN with 1/ε∞ of exact exchange (DD-r²SCAN), the middle-range hybrid HISS and plain r²SCAN. Each has its own band edges and its own curves, along the line between the two charges' minima. A small v is a vacancy. These missed their lab check: half of 16 in HSE06 were 0.12 to 2.3 eV where the measured activation energy is under 0.09, so a high one doesn't show that the real capture is slow."], "members": [{"member": "B_Al–v_Al"}, {"member": "B_Al–N_i", "note": "-2 is never the stable charge. Its own record has further notes.", "HSE06": 0.01, "DD-r²SCAN": 0.01, "HISS": 0.01, "r²SCAN": 0.03}]}]}